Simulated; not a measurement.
{"formula": "CuNpO4", "space_group": "P2_1/c", "property": "band gap", "method": {"name": "HSE06, without phonons or spin–orbit coupling", "program": "dft", "known_error": "We have no test on such magnets, and in our tests on four magnetic dioxides of actinides HSE06 missed the measured gap by 0.3 eV on average."}, "notes": ["Excitations within a partly filled d shell can absorb light far below this gap.", "Spin–orbit coupling, which is left out, splits a partly filled f shell, and may change this gap markedly.", "Coordinates of k are in the reciprocal axes of the conventional cell.", "The remaining notes are on the crystal's structure and ground state.", "A partly filled 5f shell has several states in r²SCAN, and a calculation can end in one that is up to 0.1 eV per atom above the lowest, with another gap and another ranking of the magnetic orders.", "The ground state's moments on neptunium are the spins alone, without the orbital moments that spin–orbit coupling brings. The real moments on neptunium, and their order, may be quite different, or they may vanish.", "r²SCAN puts the filled 5f levels of neptunium too high and the empty ones too low, so the real gap may be much wider than r²SCAN's, as it was by 1.5 to 2 eV in our tests of three dioxides.", "r²SCAN can choose the wrong magnetic order, or give one to a crystal that really has none."], "values": {"band_gap_eV": 2.9, "gap_type": "indirect", "valence_top_at": "zone-boundary point k = (0.5, 0, 0)", "conduction_bottom_at": "zone-boundary point k = (0, 0.5, 0.5)", "least_direct_gap_eV": 3.0, "least_direct_gap_at": "zone-boundary point k = (0.5, 0, 0)", "band_gap_with_spin_orbit_eV": null}, "structure": {"cell": {"a": 5.426, "b": 4.967, "c": 6.164, "beta": 111.75}, "sites": [["Cu", "2a", 0, 0, 0], ["Np", "2d", 0.5, 0, 0.5], ["O", "4e", 0.1884, 0.205, 0.4245], ["O", "4e", 0.3294, 0.6822, 0.6612]], "relaxed_in": "r²SCAN", "starting_structure": "a calculated one, made by putting other elements into a structure from the Materials Project or the Crystallography Open Database and relaxing it with the learned potential PET-OMat"}, "ground_state": {"method": "r²SCAN", "program": "dft", "energy_above_hull_meV_per_atom": 0, "band_gap_eV": 1.03, "band_gap_with_spin_orbit_eV": 0.86, "magnetic_order": "antiferromagnetic"}, "notes_on_the_results": {"notes": ["HSE06 with spin–orbit coupling isn't set up here for magnets. The change that the coupling makes in r²SCAN would leave a gap of 2.73 eV, but what it does to this partly filled shell there needn't hold in HSE06."]}, "run_times": {"this_property": ["HSE06 single point with band energies, 2 runs (12 atoms, 75 k-points, bands at 7 k-points, spin-polarised): 6.2 to 6.8 min each on 16 vCPUs (Intel Xeon).", "PBEsol+U single point, 2 runs (12 atoms, 3×3×3 k-mesh, spin-polarised): 16 to 23 s each on 4 vCPUs.", "PBEsol+U search for the lowest filling of the orbitals (12 atoms, 3×3×3 k-mesh, spin-polarised, light settings): 60 s on 4 vCPUs (Intel Xeon).", "Together these used 3.6 vCPU-hours."]}}